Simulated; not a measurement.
{"formula": "Tl2SiF6", "space_group": "Fm-3m", "property": "infrared spectrum", "method": {"name": "r²SCAN, from the harmonic vibrations at Γ and the Born charges", "program": "dft", "known_error": "In our tests of r²SCAN on 200 measured infrared and Raman lines of 41 crystals, half of the frequencies were within 1.6% and nine in ten within 7%, soft ones worst, but no intensity was compared with a measurement."}, "notes": ["By symmetry, the optical modes are A1g + Eg + 2T2g, seen in Raman spectra alone; 3T1u, seen in infrared spectra alone; and T1g + T2u, seen in neither.", "Only a few kinds of bond are examined in naming a mode's motion, so it may also stretch others.", "The lines are at their harmonic, transverse frequencies. Stability away from Γ wasn't calculated. Intensities are areas, averaged over directions and for a mole of the formula as it's written. A relative one has the largest as 100, and is null where symmetry forbids the line. Only the main shares of the kinetic energy are given.", "The values leave out spin–orbit coupling.", "The remaining notes are on the crystal's structure and ground state.", "Without spin–orbit coupling, the gap in r²SCAN of a halide of Tl or Pb is typically about 10% too narrow.", "With spin–orbit coupling a gap in r²SCAN is usually too narrow, so it needn't be nearer the real one than the gap without."], "values": {"infrared_active_lines": 3, "strongest_line_cm-1": 713, "its_intensity_km_per_mol": 1585, "total_intensity_km_per_mol": 2396, "highest_polar_longitudinal_frequency_cm-1": 764, "lines": [{"frequency_cm-1": 46, "symmetry": "T2g", "relative_intensity": null, "raman_active": true, "kinetic_energy": "Tl 100%"}, {"frequency_cm-1": 67, "symmetry": "T1u", "relative_intensity": 23, "raman_active": false, "kinetic_energy": "F 61%, Tl 26%", "motion": "shifts SiF₆ groups"}, {"frequency_cm-1": 70, "symmetry": "T1g", "relative_intensity": null, "raman_active": false, "kinetic_energy": "F 100%", "motion": "turns SiF₆ groups"}, {"frequency_cm-1": 259, "symmetry": "T2u", "relative_intensity": null, "raman_active": false, "kinetic_energy": "F 100%", "motion": "bends SiF₆ groups"}, {"frequency_cm-1": 380, "symmetry": "T2g", "relative_intensity": null, "raman_active": true, "kinetic_energy": "F 100%", "motion": "bends SiF₆ groups"}, {"frequency_cm-1": 459, "symmetry": "T1u", "relative_intensity": 28, "raman_active": false, "kinetic_energy": "F 80%, Si 20%", "motion": "bends SiF₆ groups"}, {"frequency_cm-1": 467, "symmetry": "Eg", "relative_intensity": null, "raman_active": true, "kinetic_energy": "F 100%", "motion": "stretches Si–F antisymmetrically"}, {"frequency_cm-1": 638, "symmetry": "A1g", "relative_intensity": null, "raman_active": true, "kinetic_energy": "F 100%", "motion": "stretches Si–F symmetrically"}, {"frequency_cm-1": 713, "symmetry": "T1u", "relative_intensity": 100, "raman_active": false, "kinetic_energy": "Si 62%, F 38%", "motion": "stretches Si–F antisymmetrically"}]}, "structure": {"cell": {"a": 8.442}, "sites": [["Tl", "8c", 0.25, 0.25, 0.25], ["Si", "4a", 0, 0, 0], ["F", "24e", 0.2013, 0, 0]], "relaxed_in": "r²SCAN", "starting_structure": "a calculated one from the Materials Project"}, "ground_state": {"method": "r²SCAN", "program": "dft", "energy_above_hull_meV_per_atom": 0, "magnetic_order": "none"}, "notes_on_the_results": {"notes": ["The Born charges, as means over directions and each element's atoms, are 1.72 for Tl, 3.31 for Si and −1.13 for F. A flat surface's strongest phonon polariton, at which the permittivity is −1, lies at 750 cm⁻¹."]}, "run_times": {"this_property": ["r²SCAN DFPT Γ-point phonons, permittivity and Born charges with their ground state (9 atoms, 4×4×4 k-mesh, further k-points of its own for the field's response): 51 s on 4 vCPUs (Intel Xeon)."]}}